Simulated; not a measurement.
{"formula": "C26H26S2", "space_group": "P-1", "property": "band gap", "method": {"name": "HSE06, without phonons or spin–orbit coupling, but for the values that name the coupling", "program": "dft", "known_error": ""}, "notes": ["Coordinates of k are in the reciprocal axes of the conventional cell."], "values": {"band_gap_eV": 3.12, "gap_type": "direct", "valence_top_at": "zone-boundary point k = (0.5, 0, 0.5)", "conduction_bottom_at": "zone-boundary point k = (0.5, 0, 0.5)", "least_direct_gap_eV": 3.12, "band_gap_with_spin_orbit_eV": 3.12}, "structure": {"cell": {"a": 4.468, "b": 9.313, "c": 12.125, "alpha": 88.94, "beta": 80.04, "gamma": 78.37}, "sites": [["C", "2i", 0.005, 0.4248, 0.3985], ["C", "2i", 0.0604, 0.0507, 0.7967], ["C", "2i", 0.0188, 0.3221, 0.0599], ["C", "2i", 0.1355, 0.8009, 0.8889], ["C", "2i", 0.0903, 0.0759, 0.155], ["C", "2i", 0.1573, 0.8395, 0.2593], ["C", "2i", 0.1935, 0.4398, 0.5754], ["C", "2i", 0.1953, 0.3666, 0.4738], ["C", "2i", 0.2157, 0.8738, 0.3638], ["C", "2i", 0.3147, 0.7063, 0.2065], ["C", "2i", 0.408, 0.3568, 0.6403], ["C", "2i", 0.4317, 0.7767, 0.4127], ["C", "2i", 0.4715, 0.3911, 0.7443], ["H", "2i", 0.0082, 0.367, 0.3213], ["H", "2i", 0.1492, 0.5882, 0.9673], ["H", "2i", 0.138, 0.1042, 0.8631], ["H", "2i", 0.0961, 0.9768, 0.4052], ["H", "2i", 0.1327, 0.3681, 0.1199], ["H", "2i", 0.2454, 0.8452, 0.9512], ["H", "2i", 0.2681, 0.0061, 0.7358], ["H", "2i", 0.1908, 0.1199, 0.2203], ["H", "2i", 0.1961, 0.2831, -0.0132], ["H", "2i", 0.324, 0.7575, 0.8199], ["H", "2i", 0.2864, 0.0339, 0.0882], ["H", "2i", 0.2646, 0.6791, 0.1259], ["H", "2i", 0.3533, 0.4938, 0.7862], ["S", "2i", 0.4587, 0.1987, 0.4586]], "relaxed_in": "r²SCAN+rVV10", "starting_structure": "a measured one from the Crystallography Open Database"}, "ground_state": {"method": "r²SCAN+rVV10", "program": "dft", "energy_above_hull_meV_per_atom": 93, "band_gap_eV": 2.54, "magnetic_order": "none"}, "notes_on_the_results": {"notes": ["The valence bands are as high at the zone-boundary point k = (0.5, 0, 0), to within 0.01 eV.", "The conduction bands are as low at the zone-boundary point k = (0.5, 0.5, 0.5), to within 0.01 eV.", "Spin–orbit coupling doesn't change the gap in r²SCAN on this structure, and so is taken not to change HSE06's."]}, "run_times": {"this_property": ["HSE06 single point with band energies (54 atoms, 20 k-points, bands at 6 k-points): 25 s on 32 vCPUs (Intel Xeon).", "r²SCAN single point, 2 runs (54 atoms): 6 s (20 k-points) and 23 s (84 k-points) on 16 vCPUs (Intel Xeon).", "r²SCAN single point with band energies, 2 runs (54 atoms, 20 k-points): 11 s (bands at 32 k-points) and 21 s (bands at 92 k-points) on 16 vCPUs (Intel Xeon).", "r²SCAN+SOC single point with band energies (54 atoms, 20 k-points, with a search for the band edges over many further k-points): 45 s on 16 vCPUs (Intel Xeon).", "Together these used 42 vCPU-minutes.", "Of these, the runs added for a study of the band edges with spin–orbit coupling (methods run: r²SCAN, r²SCAN+SOC) used 28 vCPU-minutes.", "A calculation may also rest on runs that weren't added for it."]}}